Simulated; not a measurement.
{"formula": "Ca2Pd4Ga3Sn", "space_group": "P-4m2", "property": "relaxed structure and formation energy", "method": {"name": "r²SCAN", "program": "dft", "known_error": "On alloys and other crystals with few anions or none in our tests, it missed measured formation enthalpies by 0.05 eV per atom and volumes by 1.5% on average. Its competing phases and elements may have used any of our builds. Put on one zero, their energies agreed within 0.13 meV per atom in nine of ten, but about one magnetic run in fifty ended in another state."}, "notes": ["A learned potential took the relaxation's first steps, and DFT finished it. No distortion of lower symmetry was looked for, except any that an order of spins or orbitals brings, so the crystal may be unstable against one.", "The values with spin–orbit coupling rest on a further run, with no atom moved. All the others leave it out.", "The hull is built from a list of measured and predicted phases of these elements, in the same method. Most of those were relaxed by a learned potential and then loosely by DFT, which in a few left the potential's cell as it was.", "In our tests the cohesive energies of 22 transition metals missed by 0.4 eV per atom on average, and a compound carries its elements' errors in proportion.", "The states at the Fermi level are averaged over about 0.1 eV.", "A label such as Pd1 counts that element's sites, in the structure's order.", "Our list of phases has no other structure of this formula, so none was compared.", "r²SCAN puts grey tin, the reference for Sn, about 0.1 eV per atom too far below white tin, the metal (against the real difference in Mehl et al., arXiv:2010.07168). So a metal's formation energy can be about 0.1 eV too high for each Sn atom, as our fit to measured intermetallics also finds, with a wide scatter. That changes its energy above the hull only where elemental Sn is a competing phase."], "structure": {"cell": {"a": 4.327, "c": 10.49}, "sites": [["Ca", "2g", 0, 0.5, 0.2421], ["Pd", "1a", 0, 0, 0], ["Pd", "1b", 0.5, 0.5, 0], ["Pd", "2g", 0, 0.5, 0.6451], ["Ga", "1c", 0.5, 0.5, 0.5], ["Ga", "2g", 0, 0.5, 0.8793], ["Sn", "1d", 0, 0, 0.5]], "relaxed_in": "r²SCAN", "before_relaxation": {"source": "a calculated one from the Alexandria database", "space_group": "P-4m2", "cell": {"a": 4.417, "c": 10.375}, "sites": [["Ca", "2g", 0, 0.5, 0.2392], ["Pd", "1a", 0, 0, 0], ["Pd", "1b", 0.5, 0.5, 0], ["Pd", "2g", 0, 0.5, 0.6432], ["Ga", "1c", 0.5, 0.5, 0.5], ["Ga", "2g", 0, 0.5, 0.8812], ["Sn", "1d", 0, 0, 0.5]]}}, "values": {"formation_energy_eV_per_atom": -0.737, "energy_above_hull_meV_per_atom": 39, "cohesive_energy_eV_per_atom": 3.97, "band_gap_eV": 0.0, "states_at_fermi_level_per_eV_per_atom": 0.47, "unenhanced_sommerfeld_coefficient_mJ_per_K2_per_mol_of_atoms": 1.1, "density_g_per_cm3": 7.05, "volume_Å3_per_atom": 19.64, "magnetic_order": "none", "formation_energy_with_spin_orbit_eV_per_atom": -0.734, "band_gap_with_spin_orbit_eV": 0.0, "states_at_fermi_level_with_spin_orbit_per_eV_per_atom": 0.47, "dimensions_of_bonding": 3, "is_polar": false, "nearest_neighbours_Å": {"Pd–Ga": 2.46, "Pd–Sn": 2.64, "Ca–Pd": 3.28}, "neighbours": {"Ca": "8 Pd (4 at 3.28 and 4 at 3.34 Å), 6 Ga (4 at 3.31 and 2 at 3.46 Å) and 2 Sn at 3.46 Å", "Pd1 and Pd2": "4 Ga at 2.51 Å, 4 Pd at 3.06 Å and 4 Ca at 3.34 Å [distorted cuboctahedron]", "Pd3": "3 Ga (1 at 2.46 and 2 at 2.64 Å), 2 Sn at 2.64 Å and 4 Ca at 3.28 Å", "Ga1": "4 Pd at 2.64 Å, 4 Sn at 3.06 Å and 4 Ca at 3.46 Å [distorted cuboctahedron]", "Ga2": "5 Pd (1 at 2.46 and 4 at 2.51 Å) and 4 Ca at 3.31 Å", "Sn": "4 Pd at 2.64 Å, 4 Ga at 3.06 Å and 4 Ca at 3.46 Å [distorted cuboctahedron]"}, "shortest_distances_of_other_pairs_Å": {"Ga–Ga": 3.97}, "lowest_mixture_of_other_formulas": [{"formula": "CaPd3Ga2", "space_group": "Imma", "share_of_atoms": 0.4, "formation_energy_eV_per_atom": -0.818, "structure_is_from": "our own calculations"}, {"formula": "CaPdSn", "space_group": "Pnma", "share_of_atoms": 0.3, "formation_energy_eV_per_atom": -0.843, "structure_is_from": "the Materials Project"}, {"formula": "CaPdGa3", "space_group": "Cmcm", "share_of_atoms": 0.167, "formation_energy_eV_per_atom": -0.653, "structure_is_by_analogy": true}, {"formula": "PdGa", "space_group": "P2_13", "share_of_atoms": 0.133, "formation_energy_eV_per_atom": -0.656, "structure_is_from": "the Materials Project"}], "energy_above_that_mixture_meV_per_atom": 39}, "notes_on_the_results": {"notes": ["The formation energy is relative to fcc Ca, fcc Pd (ferromagnetic in r²SCAN, unlike the real metal; the moments lower that metal by about 10 meV per Pd atom), α-Ga and grey Sn.", "No lower state came from starting with parallel spins."]}, "run_times": {"relaxation_and_ground_state": ["The learned potential PET-MAD, first guess at the structure, which DFT may not use (10 atoms): 10 s on 4 vCPUs (Intel Xeon).", "r²SCAN single point, 5 runs (10 atoms): from 16 s (192 k-points, light settings) to 30 s (192 k-points, spin-polarised, light settings) on 4 vCPUs (AMD EPYC), summing to 1.9 min.", "r²SCAN relaxation, 2 runs (10 atoms, 6 steps): 14 s (196 k-points) and 23 s (432 k-points) on 16 vCPUs (AMD EPYC).", "r²SCAN single point with band energies (10 atoms, 256 k-points, bands at 115 k-points): 19 s on 16 vCPUs (AMD EPYC).", "r²SCAN single point with density of states (10 atoms, 147 k-points, 1,176-point k-mesh for the density of states): 15 s on 16 vCPUs (AMD EPYC).", "r²SCAN+SOC single point with density of states (10 atoms, 147 k-points, 1,176-point k-mesh for the density of states): 62 s on 16 vCPUs (AMD EPYC).", "Together these used 44 vCPU-minutes."]}}